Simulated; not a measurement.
{"formula": "CeMo6S8", "space_group": "R-3", "property": "lattice thermal conductivity", "of": {"temperature_K": 300}, "method": {"name": "the phonons' Boltzmann equation with three-phonon, four-phonon and isotope scattering but none by electrons or spins, and wave-like tunnelling between branches, on forces from r²SCAN", "program": "The DFT code, phono3py 4.13 and FourPhonon 1.3, with our own scripts for the force constants", "known_error": "In our test on six metals, against the lattice's part in published calculations that have the electrons' scattering, three came within 15% and three were about 2 to 4 times too high, and four carbides and nitrides that we checked for their high values were 4 to 9 times too high."}, "notes": ["The crystal is taken as perfectly ordered, and any mixing of its elements on one kind of site, as in a solid solution, would usually lower the conductivity, and greatly if their masses differ widely.", "The conductivity is a mean over directions, for the perfect lattice as it is at 0 K, whether or not that survives to this temperature.", "The force constants were fitted to the forces in 48 randomly displaced supercells, without the long-range forces of Born charges, which need a gap.", "In r²SCAN the crystal has no gap, or one of under 0.1 eV. Heat that electrons carry, which is most of a good metal's, is left out, and so is their scattering of phonons. In our test, InAs, InSb and black phosphorus, whose calculated gaps are under 0.1 eV, came within 13% of their measured conductivities. Cu, TiC and θ-TaN came within 15% of the lattice's part in published calculations that have that scattering, but W was 4 times as high. Al was about 2 to 3.5 times as high as published even without it. TiN, HfN, TaC and NbC, which were checked for their high values, were 4 to 9 times as high as published lattice parts.", "The strongest bonds set the cubic forces' share, which says little of a loosely held atom.", "The carriers' medians are weighted by the heat that each mode carries, and that of the free path needn't be the product of the other two. These medians follow whichever modes still carry the heat, so more scattering can raise them.", "Branches are counted from the lowest at each wavevector.", "The phonons' mesh has 375 wavevectors, and a listed mode's share of the heat is that of all its equivalent wavevectors together. The modes nearest Γ also stand for the longer waves that the mesh misses, so their shares, and those of the lowest frequencies, depend on the mesh.", "Tunnelling between branches is in the conductivity, and is left out of the shares of the heat and of the medians.", "An element's sites are numbered in the order in which the structure lists them.", "The heat capacity and the diffusivity too are the vibrations' alone.", "The supercells' electrons are smeared by 0.2 eV, which weakens any anomaly that comes from the Fermi surface.", "Wavevectors q are in the reciprocal axes of the conventional cell.", "The remaining notes are on the crystal's structure and ground state.", "r²SCAN leaves the 4f electron of trivalent Ce at the Fermi level, which can make an insulator a metal. A partly filled 4f shell has several states in r²SCAN, and a calculation can end in one that is up to 0.1 eV per atom above the lowest.", "r²SCAN can give a metal moments that are too large, or that the real one lacks, and can choose the wrong order."], "caution": "Some of these results are doubtful; see the notes after them.", "values": {"conductivity_W_per_m_K": 3.6, "conductivity_by_axis_W_per_m_K": {"a": 3.2, "b": 3.2, "c": 4.4}, "isotopically_pure_conductivity_W_per_m_K": 3.6, "conductivity_in_100_nm_grains_W_per_m_K": 2.3, "conductivity_by_axis_within_one_100_nm_grain_W_per_m_K": {"a": 2.1, "b": 2.1, "c": 2.8}, "frequency_below_which_heat_is_carried_in_100_nm_grains_cm-1": {"50%": 70, "90%": 174}, "percent_of_heat_by_the_lowest_three_branches_in_100_nm_grains": 55, "lattice_thermal_diffusivity_mm2_per_s": 1.8, "isochoric_heat_capacity_MJ_per_m3_K": 1.96, "heat_carriers": {"median_free_path_nm": 40, "median_speed_km_per_s": 2.7, "median_lifetime_ps": 16, "percent_of_heat_capacity_that_carries_half_the_heat": 0.67}, "frequency_below_which_heat_is_carried_cm-1": {"50%": 48, "90%": 121}, "percent_of_heat_by_frequency_cm-1": {"0 to 40": 42, "40 to 60": 18, "60 to 80": 14, "80 to 100": 13, "100 to 120": 3, "120 to 140": 3, "140 to 160": 0, "160 to 180": 2, "180 to 200": 2, "over 200": 4}, "percent_of_heat_by_branch": {"1": 19, "2": 21, "3": 28, "4": 7, "5": 11, "6": 2, "7 to 45": 12}, "modes_that_carry_the_most_heat": [{"branch": 3, "at": "q = (1/5, 0, 0)", "equivalent_wavevectors": 6, "frequency_cm-1": 38, "speed_km_per_s": 4.4, "lifetime_ps": 27, "percent_of_heat": 7.1}, {"branch": 2, "at": "q = (1/5, 0, 0)", "equivalent_wavevectors": 6, "frequency_cm-1": 25, "speed_km_per_s": 3.2, "lifetime_ps": 48, "percent_of_heat": 6.7}, {"branch": 3, "at": "q = (0, 0, 1/5)", "equivalent_wavevectors": 2, "frequency_cm-1": 36, "speed_km_per_s": 5.9, "lifetime_ps": 47, "percent_of_heat": 5.1}, {"branch": 3, "at": "q = (0, 1/5, 1/5)", "equivalent_wavevectors": 6, "frequency_cm-1": 49, "speed_km_per_s": 4.9, "lifetime_ps": 19, "percent_of_heat": 4.9}, {"branch": 1, "at": "q = (1/5, 0, 0)", "equivalent_wavevectors": 6, "frequency_cm-1": 22, "speed_km_per_s": 2.8, "lifetime_ps": 37, "percent_of_heat": 4.0}, {"branch": 1, "at": "q = (0, 1/5, 1/5)", "equivalent_wavevectors": 6, "frequency_cm-1": 31, "speed_km_per_s": 3.1, "lifetime_ps": 30, "percent_of_heat": 3.2}, {"branch": 2, "at": "q = (1/5, 0, 1/5)", "equivalent_wavevectors": 6, "frequency_cm-1": 30, "speed_km_per_s": 3.0, "lifetime_ps": 30, "percent_of_heat": 2.9}, {"branch": 2, "at": "q = (0, 1/5, 1/5)", "equivalent_wavevectors": 6, "frequency_cm-1": 32, "speed_km_per_s": 2.8, "lifetime_ps": 30, "percent_of_heat": 2.7}], "heat_capacity_weighted_anharmonic_linewidth_percent_of_frequency": 1.1, "cubic_forces_at_classical_thermal_displacements_percent_of_harmonic": 14, "four_phonon_percent_of_heat_carrying_phonons_scattering": 10, "tunnelling_percent_of_conductivity": 4}, "structure": {"cell": {"a": 9.174, "c": 11.482}, "sites": [["Ce", "3a", 0, 0, 0], ["Mo", "18f", 0.0159, 0.1742, 0.4038], ["S", "6c", 0, 0, 0.2428], ["S", "18f", 0.002, 0.3765, 0.2507]], "relaxed_in": "r²SCAN", "starting_structure": "a calculated one from the Materials Project"}, "ground_state": {"method": "r²SCAN", "program": "dft", "energy_above_hull_meV_per_atom": 0, "magnetic_order": "antiferromagnetic", "kind_of_order_is_decided_in_this_method": false}, "notes_on_the_results": {"notes": ["Its phonons live so long that scattering by electrons, which is left out, may well dominate. So the conductivity may be several times too high, and fall too fast with temperature.", "The forces are those of the antiferromagnetic state that was calculated, at 0 K. Its spins then have less symmetry than the crystal, so the fit averages the force constants over their domains, and misses the harmonic forces by 2.0%. Heat that the spins carry is left out, and so is their scattering of phonons. That scattering would lower the lattice's part, above all where the spins are disordered.", "The conductivity would be 16% higher without four-phonon scattering, and unchanged in the relaxation-time approximation.", "Our own correction for the longest sound waves, which phono3py's mesh samples poorly, gives 16% of the conductivity.", "The grains' walls are taken to scatter every phonon. The conductivity in grains includes 0.13 W/(m K) of tunnelling, which was calculated again with the walls' scattering added to the modes' widths. The values by axis within one grain include tunnelling.", "Tunnelling isn't calculated again for the mean values without four-phonon scattering and with one isotope of each element, but is held at 0.14 W/(m K).", "By the fitted force constants, the lowest optical mode at Γ is 61 cm⁻¹, moving the atoms mostly perpendicular to c, with 85% of its kinetic energy on Ce and 11% on Mo; and the lowest mode of the waves that double the cell, at q = (1/2, 0, 1/2), is 52 cm⁻¹, moving the atoms mostly perpendicular to c, with 71% of its kinetic energy on Mo and 29% on S (20% on S2). A mode can be low because its atoms are heavy, so these shares needn't show which atom is held most loosely.", "The fitted force constants give no imaginary phonon.", "Its stability wasn't tested further by a spectrum from frozen waves.", "The remaining notes are on the crystal's structure and ground state.", "The magnetic order is undecided, since the lowest states are too close to rank with confidence.", "The ground state's Fermi level lies about 0.2 eV below a gap of about 0.4 eV, with 2 holes between them for every 30 atoms."]}, "run_times": {"this_property": ["Drawing of randomly displaced supercells: 3 s on 4 vCPUs (Intel Xeon).", "r²SCAN single point, 45 runs (spin-polarised): from 4.5 min (90 atoms, 12 k-points) to 25 min (150 atoms, 18 k-points) on 16 vCPUs, summing to 9.0 h.", "r²SCAN single point, 5 runs (150 atoms, spin-polarised): from 7.9 min (12 k-points) to 38 min (18 k-points) on 32 vCPUs (AMD EPYC), summing to 99 min.", "r²SCAN single point, with its SCF unconverged, 4 runs (90 atoms, 36 k-points, spin-polarised): 4.2 to 6.9 h each on 16 vCPUs (AMD EPYC), summing to 22 h.", "r²SCAN single point, out of memory, 2 runs (90 atoms, 36 k-points, spin-polarised): 2 s each on 32 vCPUs (AMD EPYC).", "phono3py and FourPhonon, phonon Boltzmann transport with three-phonon scattering and randomly sampled four-phonon processes, after a fit of force constants to given forces (15 atoms, 375 three-phonon q-points): 3.3 min on 16 vCPUs (AMD EPYC).", "Together these used 554 vCPU-hours."]}}